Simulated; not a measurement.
{"kind": "the pinning of a ferroelectric domain wall by a point defect", "material": "Hf₀.₅Zr₀.₅O₂ (ordered, in planes that alternate along c)", "phase": "the polar orthorhombic phase (Pca2₁), with its long axis a, its polar and spacer layers of oxygen stacked along b, and its polar axis c. Its non-polar parent is taken as the cubic fluorite", "condition": "on its own relaxed lattice", "wall": "180° wall on (100), with the tetragonal pattern reversed and the polar layers in register", "domains": "B is A under the operation (a,b,−c) about a cation's site of the cubic fluorite. The tetragonal pattern is the oxygen columns' alternating shift along a.", "route": "As the wall moves, the threefold oxygens pass through the cations' plane, into the next tetrahedron along c.", "defect": "Y in place of Hf paired with a vacancy of O, with a charge of +1", "site": "at (0, 0, 0) and (−0.25, −0.25, −0.25) of the non-polar parent's cell. The oxygen's site has 3 cation neighbours in A and 3 in B", "method": "Plane-wave PAW DFT at 0 K, with no applied field and no zero-point energy, in our DFT code, whose builds are named with the runs below. The main method is r²SCAN+rVV10, on whose forces the structures were relaxed. The periodic cell has 192 sites and two walls, and is 42 Å long. Its vectors are held at the clean cell's, midway through a step. The defect repeats every 7.1 Å along the wall, one to 51 Å², and every energy is for that area. A uniform background balances its charge, with no correction. Its images make a charged sheet, whose field can attract a wall that is more polarisable than a domain. One wall was put at 6 places, 2.6 Å apart. At each, the defect began on its own site, wherever the switching had carried that, and its diffusion wasn't searched. Deep in a domain the defect lies 11.1 Å or more from either wall. Each time DFT relaxed it, the learned potential PET-MAD then relaxed 11 shaken copies, and DFT tried the lowest other forms that it found, and those from the wall's other places, if any. PET-MAD also relaxed up to 28 starts each time with one nearby oxygen moved by about 1 Å. DFT tried up to three low forms from those, and any like forms from the other places, short of a hop, which lowered none of the structures. Switching carries one part of the defect along, and a wall that leaves it behind wasn't calculated. A wall's stated distance leaves out any slide or lean of under a fifth of a step. At its lowest place, the host's moves and any empty site count from a clean cell whose wall lies only about there, which can shift them by 0.1 Å or more. A climbing elastic band joins each place to the next. It began on the clean wall's path, and on another too where PET-MAD found a lower one from other orders of the moving rows. The values in r²SCAN, PBEsol, LDA and HSE06 are single points on the main method's structures, stretched to each one's own lattice, which tend to agree better than separate relaxations would. Our DFT code's energies are on a shifted 2×2×1 k-mesh, at a cutoff of 540 eV (510 in HSE06). Its search for lower electronic states was on for each of those points, which were closed shells, without spin.", "numerical_checks": "For 55 cases in AlN, GaN and ZnO, a cell of 1.5 or 2 times the area, with longer columns, changed 54 bindings by 0.012 eV on average (7% of their mean size, and 0.15 eV at most, though some under 0.04 eV rose by half or more), and one by 0.22 eV, or 46% (GaN's N vacancy with a charge of +3, which took another form in the wider cell). But the barrier through the defect, less the clean wall's, fell in 46 of the 47 that have one, on average by about 100% of its mean size, and in nine enough to change its sign. For three defects in PbTiO₃, at 2.25 times the area, those two changes were 27% and 87%. For six at HfO₂'s Pbca wall, at twice the area, they were 7% and 104%, and for a charged vacancy the second changed sign. At another of HfO₂'s (010) walls three bindings fell by 8 to 38%, most for a charged vacancy that had held the wall partway through a step. So barriers, and such bindings, hold only for the cell that is named. Other walls of fluorites, and the niobates, hadn't been compared so. In 16 cases VASP's bindings on the same structures differed by 4% on average. Three times as many shaken copies changed none of 15 defects in AlN, HfO₂ and PbTiO₃ by over 1 meV, but shakes can miss a lower form altogether. Only fluorites can have had such starts, and the method says if they did. ", "lab_check": "No measured wall energy, barrier or binding energy was found for HfO₂ or ZrO₂, so these values are unchecked. Of the first twelve 180° walls calculated in Hf₀.₅Zr₀.₅O₂, the main method's lowest is the one that is locally Pbca, which is the one that has been imaged (PMC8814215). That is a weak test, since earlier calculations agree. A preprint's line scans find more La at two of HfO₂'s walls than in the domains (arXiv:2603.15041), and our mark, set beforehand, was that La paired with a vacancy binds by over 0.05 eV at more than half of the walls. It does so at four of the six that were calculated, one of them by only 0.07 eV, and the other two give no binding, since the vacancy hops. That too is weak, as it tests only a sign, and our rule for telling a hop was settled after those runs.", "doubts": ["Some of these results are doubtful; see the notes after them."], "frame": "The wall lies in the xy plane, with the domain A above it and B below, and a step moves it upwards, so that B grows. From the non-polar parent, A's cations are shifted against its anions towards +x, and B's towards −x, and at a 90° wall both towards +z as well. A row is a line of atoms along x.", "energy_deep_in_B_less_that_deep_in_A_eV": {"r²SCAN+rVV10": -0.805, "r²SCAN": -0.761, "PBEsol": -0.698, "LDA": -0.801, "HSE06": -0.764}, "clean_wall's_barrier_eV": {"r²SCAN+rVV10": 0.112, "r²SCAN": 0.105, "PBEsol": 0.116, "LDA": 0.138, "HSE06": 0.106}, "as_the_wall_passes": {"energies_eV": {"r²SCAN+rVV10": [0.0, -1.777, -0.108, -1.138, -0.859, -1.123, -0.607, -0.611, -0.495, -0.668, -0.632, -0.765, -0.805], "r²SCAN": [0.0, -1.786, -0.164, -1.189, -0.939, -1.159, -0.602, -0.608, -0.459, -0.622, -0.596, -0.718, -0.761], "PBEsol": [0.0, -1.645, -0.137, -1.064, -0.813, -1.063, -0.538, -0.549, -0.387, -0.56, -0.528, -0.656, -0.698], "LDA": [0.0, -1.747, -0.09, -1.049, -0.75, -1.069, -0.581, -0.584, -0.455, -0.653, -0.609, -0.759, -0.801], "HSE06": [0.0, -1.875, -0.217, -1.235, -1.013, -1.225, -0.621, -0.622, -0.45, -0.614, -0.596, -0.716, -0.764]}}, "in_r²SCAN+rVV10": {"clean_wall_energy_mJ_per_m2": 250, "single_domain": {"lattice_Å": {"a": 5.251, "b": 5.039, "c": 5.063}, "change_of_polarisation_as_the_wall_passes_by_Berry_phases_µC_per_cm2": 134.4}, "deep_in_A": {"Y in place of Hf": {"distances_to_the_nearest_counter_ions_Å": [2.15, 2.22, 2.23, 2.26, 2.27, 2.33, 2.35, 3.31], "Bader_charge": 2.24}, "a vacancy of O": {"distances_of_the_nearest_counter_ions_from_the_empty_site_Å": [2.23, 2.32, 2.39, 3.26]}, "from_the_first_part_to_the_second_Å": [-1.83, -1.69, -2.12], "furthest_move_of_a_host_atom": "O, by 0.35 Å"}, "deep_in_B": {"Y in place of Hf": {"distances_to_the_nearest_counter_ions_Å": [2.25, 2.25, 2.3, 2.32, 2.34, 2.42, 2.45, 2.62], "Bader_charge": 2.26}, "a vacancy of O": {"distances_of_the_nearest_counter_ions_from_the_empty_site_Å": [2.12, 2.22, 2.38, 3.3]}, "from_the_first_part_to_the_second_Å": [-3.32, -1.68, -1.96], "furthest_move_of_a_host_atom": "O, by 0.97 Å"}, "at_the_lowest_of_the_wall's_places": {"note": "The defect has left its named site here."}}, "from_the_last_filled_level_to_the_first_empty_one_on_the_k-mesh_deep_in_A_deep_in_B_and_at_the_lowest_place_eV": {"about": "The charged sheet bends the bands across this cell, which can narrow these by 1 eV or more, and in a squat cell its images can widen them. So they're neither the crystal's gap nor a lone defect's level.", "r²SCAN+rVV10": [2.86, 3.26, 3.82], "HSE06": [3.85, 4.29, 4.86], "with_the_walls_and_no_defect": {"r²SCAN+rVV10": 4.36, "HSE06": 5.48}}, "structure_in_r²SCAN+rVV10": {"about": "The atoms within 3.9 Å of the first-named part of the defect at the lowest of the wall's places, in Å from it. It has hopped there, and a vacancy's centre is still its old site.", "atoms": ["Y 0.000 0.000 0.000", "O 0.999 -1.270 1.556", "O -1.852 -0.995 0.789", "O 1.318 1.376 1.244", "O 1.397 1.123 -1.448", "O -1.236 1.383 1.381", "O -1.208 1.524 -1.396", "O 1.545 -1.464 -1.517", "O -1.539 -1.479 -1.585", "O -0.287 -0.781 -3.389", "Zr 2.586 2.354 -0.105", "Zr -2.471 -0.033 2.496", "Zr -2.575 2.393 0.030", "Zr 2.615 -0.002 2.402", "Hf 0.181 2.435 -2.581", "Zr -2.253 0.117 -2.745", "O 3.397 -0.940 0.490", "Hf 0.075 2.320 2.765", "Hf 0.061 -2.639 -2.477", "Zr 2.487 -2.646 0.030", "Zr -2.476 -2.685 -0.105", "O 0.873 3.492 -0.969", "Zr 2.544 0.060 -2.779", "Hf 0.085 -2.709 2.787"]}, "notes_on_the_results": {"doubts": ["In 2 of the 13 states, which are marked below, an atom has entered the vacancy's cage of counter-ions or gone over halfway to its site, or lies over 1.8 Å off the clean wall's path. Their energies include that hop, so no binding, barrier or difference between the domains is given that would rest on them.", "At 1 of its places the flat wall was no minimum, and all or part of it moved with no barrier.", "The lowest place is at an end of the range, so a deeper one may lie beyond it.", "Band 3 passes a form that lies at least 613 meV below both its ends (54% of its height), which the values leave out.", "Band 4 passes a form that lies at least 655 meV below both its ends (79% of its height), which the values leave out.", "Band 3 has a well on its way. Between its images the highest climbs, upwards and downwards, are 1.13 and 0.64 eV in r²SCAN+rVV10, while the other values count only its top and its ends.", "Band 4 has a well on its way. Between its images the highest climbs, upwards and downwards, are 0.83 and 0.71 eV in r²SCAN+rVV10, while the other values count only its top and its ends."]}, "run_times": ["r²SCAN+rVV10 relaxation of the unit cell in our DFT code, with starts or steps proposed by the learned potential PET-MAD, and its Berry phases (12 atoms): 55 s on 8 vCPUs (AMD EPYC).", "r²SCAN+rVV10 relaxations and elastic bands of a clean wall in our DFT code, with starts or steps proposed by the learned potential PET-MAD and a rough term for long-range fields (96 atoms): 1,049 s on 16 vCPUs (AMD EPYC).", "r²SCAN+rVV10 single points in our DFT code, with a search for lower electronic states, 3 runs (96 to 192 atoms): 514 to 3,532 s each on 16 vCPUs (AMD EPYC, Intel Xeon).", "r²SCAN+rVV10 relaxations and elastic bands of the clean wall in the defect's cell, in our DFT code, with starts or steps proposed by the learned potential PET-MAD (192 atoms): 2,527 s on 32 vCPUs (AMD EPYC).", "r²SCAN+rVV10 relaxations of the defect with the wall at one place, in our DFT code, with starts or steps proposed by the learned potential PET-MAD, 9 runs (191 atoms): 198 to 1,380 s each on 16 vCPUs (AMD EPYC, Intel Xeon).", "r²SCAN+rVV10 relaxations in our DFT code, where the defect's forms at the wall's places differed, from each other's, 2 runs (191 atoms): 2,294 to 4,503 s each on 16 vCPUs (AMD EPYC, Intel Xeon).", "a search by the learned potential PET-MAD for forms of the defect with one anion moved far, and r²SCAN+rVV10 relaxations in our DFT code of any low ones, 8 runs (191 atoms): 233 to 1,052 s each on 16 vCPUs (AMD EPYC, Intel Xeon).", "r²SCAN+rVV10 elastic bands of one step of the wall, in our DFT code, with starts or steps proposed by the learned potential PET-MAD, 5 runs (191 atoms): 1,189 to 9,159 s each on 16 vCPUs (AMD EPYC, Intel Xeon).", "r²SCAN relaxation of the unit cell in our DFT code, with starts or steps proposed by the learned potential PET-MAD, and its Berry phases (12 atoms): 61 s on 8 vCPUs (AMD EPYC).", "r²SCAN single points in our DFT code, with a search for lower electronic states, 2 runs (191 to 192 atoms): 1,567 to 6,875 s each on 16 vCPUs (AMD EPYC, Intel Xeon).", "PBEsol relaxation of the unit cell in our DFT code, with starts or steps proposed by the learned potential PET-MAD, and its Berry phases (12 atoms): 62 s on 8 vCPUs (AMD EPYC).", "PBEsol single points in our DFT code, with a search for lower electronic states, 2 runs (191 to 192 atoms): 370 to 1,837 s each on 16 vCPUs (Intel Xeon).", "LDA relaxation of the unit cell in our DFT code, with starts or steps proposed by the learned potential PET-MAD, and its Berry phases (12 atoms): 55 s on 8 vCPUs (AMD EPYC).", "LDA single points in our DFT code, with a search for lower electronic states, 2 runs (191 to 192 atoms): 613 to 1,727 s each on 16 vCPUs (Intel Xeon).", "HSE06 relaxation of the unit cell in our DFT code, with starts or steps proposed by the learned potential PET-MAD (12 atoms): 60 s on 8 vCPUs (AMD EPYC).", "HSE06 single points in our DFT code, with a search for lower electronic states, 2 runs (191 to 192 atoms): 3,895 to 10,577 s each on 32 vCPUs (AMD EPYC)."]}